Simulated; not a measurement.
{"formula": "Sc3Ru4Ga", "space_group": "P4/mmm", "property": "orbital make-up of the electronic states", "method": {"name": "r²SCAN, with Löwdin's projections of the states", "program": "our DFT code", "known_error": "In our tests on 61 crystals, our DFT code and VASP agreed within 0.05 eV on a centre and 1 point on a share nine times in ten, but another choice of orbitals often changes a share by 10 to 60% of itself, and typically moves a centre by 0.1 eV, or by 0.3 for an early metal's d and 0.7 for a metal's p."}, "notes": ["Our DFT code projects the states on free atoms' orbitals, made orthogonal by Löwdin's method, and our own script averages over energy, so counts and shares are approximate.", "A shell's centre is the mean energy of the middle 80% of its filled states, over all its element's atoms, and its marks are the means around their 10% and 90% points. Its count includes its share of the bonds, so a formally empty shell has one too.", "Energies are from the Fermi level, and states are counted down to −12 eV, or −17 for Sc 3d, Ga 4s and Ga 4p. A shell may have gaps between its marks, so its centre is a mean and needn't be a level. Weight in a distant band can pull a mark far out, and the centre too.", "Densities of states are of both spins, and are converged to about 5%, except beside narrow peaks and in dips. Those at the Fermi level are averaged over about 0.1 eV, so beside a steep edge they take in its tail.", "The rest of the states lies in shells that aren't named, such as most elements' outer s, or in no orbital, as between the atoms. Most metals' empty p shells aren't projected on, so their neighbours' counts and shares take in part of that weight.", "The d shell of Sc is wide enough to take in part of the neighbours' states, so its weight in the filled states and at the Fermi level can be too high."], "values": {"filled_shells": {"Sc 3d": {"electrons_per_atom": 1.8, "centre_eV": -1.85, "lower_mark_eV": -3.3, "upper_mark_eV": -0.5}, "Ru 4d": {"electrons_per_atom": 7.5, "centre_eV": -1.76, "lower_mark_eV": -3.4, "upper_mark_eV": -0.4}, "Ga 4s": {"electrons_per_atom": 1.1, "centre_eV": -7.03, "lower_mark_eV": -8.8, "upper_mark_eV": -3.0}, "Ga 4p": {"electrons_per_atom": 2.1, "centre_eV": -3.33, "lower_mark_eV": -6.3, "upper_mark_eV": -0.9}}, "states_at_the_fermi_level_per_eV_per_atom": 0.89, "mean_states_per_eV_per_atom_in_ranges_from_the_fermi_level": {"−1.5 to 0 eV": 1.4, "−0.3 to 0 eV": 1.08, "0 to 0.3 eV": 0.62, "0 to 1.5 eV": 0.33}, "shares_at_the_fermi_level_percent": {"Ru 4d": 70, "Sc 3d": 14, "Ga 4p": 2, "Ga 4s": 1, "the rest": 13}, "states_at_the_fermi_level_per_eV_per_atom_of_its_element": {"Sc 3d": 0.34, "Ru 4d": 1.24, "Ga 4s": 0.038, "Ga 4p": 0.15}}, "structure": {"cell": {"a": 3.169, "c": 12.423}, "sites": [["Sc", "1a", 0, 0, 0], ["Sc", "2g", 0, 0, 0.2587], ["Ru", "2h", 0.5, 0.5, 0.1292], ["Ru", "2h", 0.5, 0.5, 0.3891], ["Ga", "1b", 0, 0, 0.5]], "relaxed_in": "r²SCAN", "starting_structure": "a calculated one from the Alexandria database"}, "ground_state": {"method": "r²SCAN", "program": "our DFT code", "energy_above_hull_meV_per_atom": 34, "magnetic_order": "none"}, "notes_on_the_results": {"notes": ["Within 1.5 eV of the Fermi level the density of states, per eV and atom and averaged over about 0.1 eV, is highest (1.66) at −1.45 eV. Within 1.5 eV of the Fermi level it is lowest (0.089) at +1.35 eV."]}, "run_times": {"this_property": ["Our DFT code, r²SCAN single point with density of states (8 atoms, 363 k-points, 2,646-point k-mesh for the density of states): 12 s on 16 vCPUs (AMD EPYC)."]}}